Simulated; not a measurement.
{"material": "amorphous SiO₂/largely crystalline HfO₂ with an oxide layer of 50% V and 50% Zr", "family": "dipole layers between amorphous silica and largely crystalline hafnia", "design": {"dopant": "V", "codopant": "Zr", "share": 50}, "added_cations_1e14_per_cm2": {"V": 3.63, "Zr": 3.63}, "method": "Learned potentials made this structure. NEP89 quenched the two films, and PET-MAD relaxed them, and then, with every mass set to 25 u, melted the middle of the stack at 5000 K, held it at 3200 K for 4.5 ps, cooled it to 1400 K in 9 ps and then to 100 K, and relaxed it. r²SCAN at 500 eV (PAW, Γ point, dipole correction) then relaxed it for up to 12 steps, towards 0.12 eV/Å. Atoms tagged 0 stayed where the potentials put them, and those tagged 2 moved as one body. The undoped stacks' and crystalline oxides' values were calculated beforehand in the DFT code, with the same PAW files. A threshold shift is the vacuum step of a blank, which is the same stack with a layer of HfO₂, less this stack's.", "check_against_measurements": "This method missed its check: for six elements, differences between mean shifts were 0.32 V off, where 0.25 was allowed and predicting no change gives 0.44. That supports a large change's direction, and not its size. The other quantities are unchecked. No measured shift was compared for V. No measured shift was compared for Zr.", "limits": "There is no silicon channel, gate metal or fixed charge, and the layer was put at the interface by hand. The potentials have no explicit long-range electrostatics. PET-MAD's energies favour large dipoles more than r²SCAN's do, so it probably exaggerates differences between layers. The slab's free faces can set its gap. The melt's height is fixed by an assumed volume for each oxide, which the added thickness mostly repeats.", "note": "This is one small glass. Its step scatters from glass to glass by 0.6 to 1.2 V, depending on the layer, so only the mean of many is a prediction. A state's shares are as the DFT code divides it among the atoms, and another division would give other shares.", "zero_of_the_shifts": "The blank only adds HfO₂ to HfO₂, which should shift nothing, yet its vacuum step lies 0.26 ± 0.05 V from that of the stack with no layer, for an unknown cause. So the zero of these shifts is unsure by about that much, and those from the blank were mostly more negative than the measured ones. This layer's mean shift is negative from the blank and positive from the stack with no layer, so the calculation doesn't show which way it moves a threshold.", "threshold_shift_of_all_cells_V": {"mean": -0.211, "standard_error": 0.069, "cells": 127, "mean_from_the_stack_with_no_layer": 0.052}, "r2SCAN": {"vacuum_step_hafnia_less_silica_eV": -1.502, "slab_gap_eV": 1.608, "highest_filled_state_shares": {"Si": 0.0, "O": 0.94, "Hf": 0.05, "Zr": 0.0, "V": 0.0}, "lowest_empty_state_shares": {"Si": 0.0, "O": 0.23, "Hf": 0.03, "Zr": 0.0, "V": 0.73}, "threshold_shift_V": -0.114, "largest_force_left_eV_per_angstrom": 0.086, "dopants": {"V": {"effective_coordination_number": 4.37, "oxygen_bond_angstrom": 1.753, "share_of_its_oxygens_on_Si": 0.24, "share_of_its_oxygens_on_Hf": 0.59}, "Zr": {"effective_coordination_number": 4.64, "oxygen_bond_angstrom": 2.037, "share_of_its_oxygens_on_Si": 0.2, "share_of_its_oxygens_on_Hf": 0.6}}, "Si_O_Si_bridges": 43, "oxygens_on_one_Si": 10, "O_O_bonds": 0}, "structure_from_the_learned_potentials": {"cell_angstrom": [10.5, 10.5, 30.0], "elements": "Si O Si O O O O O O Si O O O O Si Si O Si O Si O O O O Si O Si Si O O Si O O Si Si Si O O O Si O Si O O O Si Si Si Si O O O O O O O O O O O Si Si O O Si O O Si O O O O Hf O O O O O O O O O O O Hf Hf Hf O Hf O O O O O Hf Hf O O Hf O Hf O O O Hf O O O O Hf Hf O O Hf O O O O Hf Hf O O Hf Hf O O Hf O O Hf O O O Hf Hf O O O Hf O Hf O Hf O Zr Zr O O O O O V O O Zr O O Zr V O O O V V O O O O O O", "tags": "11101010110010101110000110000110000010011010110111100110111000100001110011112122211211121222111221212222121122212221211121121112211112211221222211111111111111111111111111", "positions_angstrom": [[7.188, 8.946, 13.544], [10.132, 1.229, 10.201], [1.889, 9.031, 11.554], [9.895, 1.526, 6.37], [2.521, 8.846, 18.831], [2.95, 8.216, 5.648], [5.642, 4.946, 14.83], [3.954, 6.67, 9.073], [8.856, 1.213, 12.248], [9.785, 10.492, 12.841], [7.539, 0.433, 5.602], [5.524, 9.154, 5.573], [8.166, 4.79, 13.056], [8.316, 4.594, 8.014], [5.934, 9.909, 10.852], [4.426, 3.384, 8.896], [4.529, 7.023, 16.667], [7.316, 4.131, 9.24], [2.188, 1.867, 10.715], [0.412, 2.685, 6.913], [1.203, 8.597, 7.559], [1.874, 0.763, 8.537], [1.94, 2.366, 6.497], [7.64, 5.181, 10.441], [8.779, 4.925, 11.605], [10.326, 4.081, 6.348], [7.068, 9.426, 6.043], [8.041, 10.284, 8.643], [0.317, 2.795, 8.542], [5.332, 8.542, 10.228], [8.767, 3.124, 16.947], [9.375, 7.399, 7.593], [2.1, 6.208, 7.142], [9.219, 7.242, 5.976], [4.06, 9.236, 6.303], [2.875, 1.327, 7.347], [10.412, 0.507, 14.275], [3.12, 4.274, 8.568], [8.546, 5.795, 5.651], [9.012, 2.175, 10.926], [6.252, 9.688, 12.406], [1.636, 7.568, 6.37], [1.501, 8.094, 14.784], [5.764, 4.244, 8.543], [7.694, 2.698, 10.06], [3.783, 1.736, 11.185], [8.265, 1.59, 6.479], [4.027, 8.293, 9.329], [0.56, 6.786, 10.718], [4.466, 3.04, 10.484], [7.384, 10.214, 10.116], [0.289, 7.352, 5.443], [3.415, 0.221, 6.304], [9.875, 6.102, 11.507], [2.706, 8.962, 10.118], [9.588, 9.929, 8.307], [9.685, 3.587, 11.318], [4.759, 0.52, 10.634], [3.792, 1.602, 12.783], [7.849, 1.303, 8.057], [10.303, 8.498, 8.357], [2.657, 5.803, 8.617], [1.442, 5.898, 9.702], [7.112, 9.356, 7.675], [8.732, 4.411, 6.47], [4.313, 8.902, 7.854], [8.168, 8.371, 5.442], [1.032, 1.708, 9.555], [0.592, 9.966, 11.938], [10.459, 8.052, 9.887], [4.19, 2.051, 7.993], [7.878, 3.098, 5.977], [5.633, 2.078, 17.155], [0.779, 8.525, 20.608], [0.722, 6.055, 20.884], [0.763, 0.699, 20.895], [0.765, 4.282, 24.557], [4.343, 3.864, 17.204], [4.267, 4.283, 24.557], [0.766, 9.532, 24.558], [9.518, 1.873, 22.548], [6.209, 5.933, 19.066], [5.19, 2.04, 15.228], [7.767, 9.531, 24.557], [7.825, 9.978, 19.169], [4.153, 10.043, 19.151], [5.93, 7.462, 20.448], [4.268, 9.531, 24.557], [0.8, 9.979, 19.158], [6.018, 9.849, 22.738], [6.015, 1.876, 22.548], [9.518, 9.848, 22.737], [7.732, 8.485, 20.549], [6.304, 3.534, 18.884], [8.888, 7.504, 17.191], [2.516, 8.381, 24.128], [4.264, 7.091, 24.495], [2.481, 0.888, 18.927], [9.518, 3.132, 24.13], [5.812, 8.771, 18.733], [4.267, 5.716, 23.027], [7.769, 4.282, 24.558], [7.769, 7.09, 24.498], [4.268, 1.842, 24.505], [9.635, 7.243, 20.435], [2.517, 4.6, 22.739], [2.812, 5.962, 18.848], [6.09, 0.901, 18.937], [9.518, 4.596, 22.735], [6.017, 3.131, 24.131], [9.518, 8.38, 24.129], [7.702, 0.82, 20.898], [0.767, 7.09, 24.502], [4.268, 0.469, 23.032], [2.511, 7.127, 22.544], [4.344, 5.991, 20.919], [0.768, 1.841, 24.503], [7.832, 3.429, 20.748], [5.842, 8.664, 16.559], [2.39, 2.119, 20.486], [2.519, 1.879, 22.55], [6.592, 9.576, 14.91], [9.561, 2.218, 20.372], [2.517, 3.133, 24.132], [0.778, 3.19, 20.233], [0.576, 10.331, 16.942], [2.476, 7.281, 20.333], [6.018, 4.599, 22.74], [6.018, 7.124, 22.546], [6.06, 2.158, 20.493], [7.851, 5.876, 20.912], [0.586, 7.206, 17.232], [4.056, 9.134, 15.084], [7.768, 0.466, 23.03], [0.767, 5.718, 23.028], [8.83, 6.136, 18.725], [4.738, 0.125, 17.057], [7.767, 1.84, 24.5], [0.769, 0.468, 23.031], [9.489, 0.727, 19.022], [7.769, 5.715, 23.028], [9.52, 7.124, 22.546], [6.017, 8.381, 24.128], [2.518, 9.852, 22.741], [4.397, 4.865, 19.073], [4.037, 5.403, 15.786], [10.172, 2.389, 16.437], [1.5, 7.479, 11.853], [8.415, 4.445, 16.132], [7.139, 7.02, 16.371], [4.328, 0.747, 20.872], [3.079, 8.196, 14.068], [8.93, 3.508, 18.578], [8.762, 9.304, 13.201], [3.989, 0.76, 14.58], [1.842, 5.411, 15.536], [4.114, 3.226, 20.237], [7.468, 5.67, 14.69], [0.585, 1.025, 15.798], [3.017, 9.355, 12.705], [4.218, 8.522, 20.64], [3.695, 6.695, 13.917], [7.674, 4.76, 19.447], [0.77, 6.718, 15.669], [7.084, 7.354, 13.595], [2.242, 1.338, 15.419], [9.599, 8.662, 18.839], [9.576, 6.727, 15.285], [7.799, 9.265, 17.258], [7.557, 2.048, 16.829]]}, "structure_after_r2SCAN": {"cell_angstrom": [10.5, 10.5, 30.0], "elements": "Si O Si O O O O O O Si O O O O Si Si O Si O Si O O O O Si O Si Si O O Si O O Si Si Si O O O Si O Si O O O Si Si Si Si O O O O O O O O O O O Si Si O O Si O O Si O O O O Hf O O O O O O O O O O O Hf Hf Hf O Hf O O O O O Hf Hf O O Hf O Hf O O O Hf O O O O Hf Hf O O Hf O O O O Hf Hf O O Hf Hf O O Hf O O Hf O O O Hf Hf O O O Hf O Hf O Hf O Zr Zr O O O O O V O O Zr O O Zr V O O O V V O O O O O O", "tags": "11101010110010101110000110000110000010011010110111100110111000100001110011112122211211121222111221212222121122212221211121121112211112211221222211111111111111111111111111", "positions_angstrom": [[7.251, 9.209, 13.542], [10.154, 1.271, 10.221], [1.911, 9.049, 11.533], [9.895, 1.526, 6.37], [2.667, 9.373, 18.757], [2.95, 8.216, 5.648], [5.888, 5.225, 14.97], [3.954, 6.67, 9.073], [8.885, 1.299, 12.252], [9.874, 10.627, 12.841], [7.539, 0.433, 5.602], [5.524, 9.154, 5.573], [8.178, 4.976, 13.061], [8.316, 4.594, 8.014], [5.928, 9.956, 10.834], [4.426, 3.384, 8.896], [4.689, 7.239, 16.678], [7.308, 4.147, 9.232], [2.207, 1.88, 10.725], [0.412, 2.685, 6.913], [1.203, 8.597, 7.559], [1.874, 0.763, 8.537], [1.94, 2.366, 6.497], [7.6, 5.201, 10.439], [8.757, 4.999, 11.587], [10.326, 4.081, 6.348], [7.068, 9.426, 6.043], [8.041, 10.284, 8.643], [0.317, 2.795, 8.542], [5.326, 8.569, 10.251], [8.964, 3.526, 16.913], [9.375, 7.399, 7.593], [2.1, 6.208, 7.142], [9.219, 7.242, 5.976], [4.06, 9.236, 6.303], [2.875, 1.327, 7.347], [10.52, 0.743, 14.234], [3.12, 4.274, 8.568], [8.546, 5.795, 5.651], [9.025, 2.234, 10.916], [6.285, 9.844, 12.387], [1.636, 7.568, 6.37], [1.7, 8.402, 14.779], [5.764, 4.244, 8.543], [7.705, 2.721, 10.046], [3.805, 1.769, 11.205], [8.265, 1.59, 6.479], [4.037, 8.293, 9.327], [0.574, 6.823, 10.711], [4.476, 3.069, 10.488], [7.383, 10.235, 10.11], [0.289, 7.352, 5.443], [3.415, 0.221, 6.304], [9.855, 6.161, 11.455], [2.7, 8.95, 10.087], [9.588, 9.929, 8.307], [9.659, 3.656, 11.334], [4.744, 0.549, 10.61], [3.875, 1.658, 12.807], [7.849, 1.303, 8.057], [10.303, 8.498, 8.357], [2.657, 5.803, 8.617], [1.45, 5.915, 9.709], [7.112, 9.356, 7.675], [8.732, 4.411, 6.47], [4.313, 8.902, 7.854], [8.168, 8.371, 5.442], [1.054, 1.725, 9.557], [0.658, 10.031, 11.956], [10.482, 8.094, 9.89], [4.19, 2.051, 7.993], [7.878, 3.098, 5.977], [5.768, 2.598, 17.052], [0.924, 9.11, 20.563], [0.869, 6.641, 20.81], [0.904, 1.299, 20.82], [0.917, 4.904, 24.479], [4.402, 4.256, 17.217], [4.418, 4.905, 24.479], [0.918, 10.154, 24.48], [9.67, 2.495, 22.47], [6.387, 6.471, 19.016], [5.306, 2.553, 15.139], [7.918, 10.153, 24.479], [7.999, 10.559, 19.038], [4.288, 10.593, 19.068], [6.078, 8.036, 20.373], [4.419, 10.153, 24.48], [0.958, 10.514, 19.1], [6.169, 10.47, 22.66], [6.166, 2.497, 22.47], [9.669, 10.47, 22.659], [7.848, 9.105, 20.416], [6.484, 4.08, 18.797], [9.071, 7.982, 17.138], [2.667, 9.003, 24.05], [4.415, 7.713, 24.417], [2.619, 1.423, 18.865], [9.669, 3.754, 24.052], [5.846, 9.234, 18.583], [4.419, 6.338, 22.949], [7.92, 4.904, 24.48], [7.921, 7.712, 24.42], [4.42, 2.463, 24.427], [9.786, 7.799, 20.37], [2.668, 5.222, 22.661], [2.926, 6.498, 18.826], [6.204, 1.408, 18.846], [9.669, 5.218, 22.657], [6.169, 3.753, 24.053], [9.669, 9.002, 24.051], [7.861, 1.441, 20.786], [0.918, 7.712, 24.424], [4.42, 1.091, 22.954], [2.662, 7.749, 22.466], [4.504, 6.592, 20.828], [0.919, 2.463, 24.426], [7.99, 4.06, 20.699], [6.002, 8.931, 16.511], [2.547, 2.705, 20.397], [2.67, 2.501, 22.472], [6.702, 9.936, 14.882], [9.741, 2.77, 20.294], [2.668, 3.755, 24.054], [0.938, 3.77, 20.15], [0.701, 10.692, 16.888], [2.633, 7.854, 20.268], [6.17, 5.221, 22.662], [6.169, 7.746, 22.468], [6.181, 2.706, 20.401], [7.984, 6.514, 20.845], [0.719, 7.596, 17.221], [4.238, 9.418, 15.084], [7.92, 1.088, 22.952], [0.918, 6.34, 22.95], [9.002, 6.602, 18.676], [4.804, 0.698, 16.915], [7.918, 2.462, 24.422], [0.92, 1.09, 22.953], [9.664, 1.252, 18.938], [7.921, 6.337, 22.95], [9.672, 7.746, 22.468], [6.168, 9.003, 24.05], [2.67, 10.474, 22.663], [4.539, 5.454, 18.966], [4.171, 5.682, 15.698], [10.335, 2.738, 16.379], [1.496, 7.512, 11.861], [8.701, 4.859, 16.096], [7.325, 7.398, 16.373], [4.488, 1.348, 20.786], [3.277, 8.451, 14.061], [9.103, 3.957, 18.531], [8.846, 9.458, 13.237], [4.199, 1.088, 14.717], [1.94, 5.739, 15.554], [4.269, 3.818, 20.155], [7.665, 5.986, 14.683], [0.707, 1.359, 15.718], [3.113, 9.397, 12.604], [4.379, 9.134, 20.588], [3.867, 6.934, 13.887], [7.836, 5.295, 19.394], [0.911, 7.068, 15.665], [7.088, 7.625, 13.644], [2.348, 1.689, 15.368], [9.766, 9.174, 18.757], [9.725, 7.153, 15.239], [7.918, 9.694, 17.199], [7.713, 2.503, 16.785]]}, "run_times": ["melt and quench of 2 cells with the learned potential PET-MAD, 64 runs (170 atoms): 2,926 to 6,431 s each on 4 vCPUs (AMD EPYC, Intel Xeon).", "r²SCAN relaxation, 128 runs (170 atoms): 110 to 1,240 s each on 16 vCPUs (AMD EPYC, Intel Xeon).", "HSE06 single point, 3 runs (170 atoms): 637 to 2,384 s each on 16 vCPUs (AMD EPYC, Intel Xeon)."]}